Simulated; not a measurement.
{"formula": "Ta5Ni4P4", "space_group": "I4/m", "property": "thermal expansion", "method": {"name": "the quasi-harmonic approximation to first order (Grüneisen's relation), by finite displacements in r²SCAN", "program": "The DFT code for the forces and stresses, with our own scripts for the phonons and their sums", "known_error": "In our test of r²SCAN on 24 metals, mostly elements, the mean coefficient near 300 K was typically 10% from the measured one, and nine in ten were within 27%, while along an axis r²SCAN and PBEsol differed by up to 7 × 10⁻⁶/K in seven metals, and by 17 in a layered one."}, "notes": ["The phonons are frozen waves at 2 special wavevectors, in supercells of up to 26 atoms, with the crystal pulled and pushed by up to 0.8%.", "The modes and the stiffness are kept as at 0 K, so above 300 K a real crystal's coefficient usually rises further than these do.", "The full quasi-harmonic approximation, which lets the crystal soften as it swells and here, as a simplification, takes each frequency as a straight line in the strain, is no surer than the first order.", "In our test, a finer set of wavevectors typically moved the Grüneisen parameter of a group of modes by under 0.1, but by up to 0.4, and its mean frequency by up to 6%.", "The listed modes are at the volume of 0 K, and their Grüneisen parameters are for pressure from all sides. A single mode's is less sure than a group's, above all at a low frequency.", "In a metal the axes are much less sure than their mean.", "Left out are defects, melting and other changes of phase, and any anharmonicity beyond the modes' shift with strain.", "A mean coefficient is over the directions, and at one temperature unless a range is named. The bulk moduli are Reuss's bound. Those at 0 and 300 K are the static lattice's at those temperatures' volumes, so they have only the softening that comes from swelling. The modes are grouped by frequency, and their Grüneisen parameters are weighted by heat capacity. Those, the thermal pressures and any compliances are at the volume of 0 K with zero-point motion, and the mean coefficient is the thermal pressure over three times the modulus there.", "Wavevectors q are in the reciprocal axes of the conventional cell. After ≡ comes the shortest equivalent one.", "The values leave out spin–orbit coupling."], "structure": {"cell": {"a": 9.891, "c": 3.502}, "sites": [["Ta", "2a", 0, 0, 0], ["Ta", "8h", 0.3052, 0.3685, 0], ["Ni", "8h", 0.1107, 0.5866, 0], ["P", "8h", 0.0549, 0.2596, 0]], "relaxed_in": "r²SCAN", "starting_structure": "a calculated one from the Materials Project"}, "values": {"mean_linear_expansion_at_300_K_1e-6_per_K": 7.6, "expansion_by_axis_at_300_K_1e-6_per_K": {"a": 7.1, "b": 7.1, "c": 8.7}, "thermal_pressure_by_axis_at_300_K_MPa_per_K": {"a": 5.3, "b": 5.3, "c": 5.8}, "compliances_at_0_K_per_TPa": {"S11 + S12": 2.55, "S13": -1.1, "S33": 3.53}, "mean_linear_expansion_by_temperature_1e-6_per_K": {"100 K": 4.4, "200 K": 6.8, "300 K": 7.6, "400 K": 8.0, "500 K": 8.2, "700 K": 8.4, "1000 K": 8.5, "1300 K": 8.5}, "mean_linear_expansion_from_300_to_1000_K_1e-6_per_K": 8.3, "fully_quasi_harmonic_expansion_at_300_K_1e-6_per_K": 8.0, "mean_gruneisen_parameter_at_300_K": 1.93, "mean_frequency_by_third_of_the_modes_cm-1": {"lowest": 120, "middle": 186, "highest": 378}, "gruneisen_parameter_by_third_of_the_modes": {"lowest": 2.0, "middle": 2.0, "highest": 1.8}, "part_of_mean_expansion_by_third_of_the_modes_1e-6_per_K": {"lowest": 2.9, "middle": 2.8, "highest": 2.0}, "thermal_pressure_at_300_K_MPa_per_K": 5.4, "zero_point_swelling_percent_of_volume": 0.4, "volume_at_300_K_Å3_per_atom": 13.29, "density_at_300_K_g_per_cm3": 12.14, "static_bulk_modulus_GPa": 241, "bulk_modulus_at_0_K_GPa": 237, "bulk_modulus_at_300_K_GPa": 232, "heat_capacity_at_constant_pressure_at_300_K_J_per_K_mol_atoms": 22.8, "specific_heat_at_300_K_J_per_g_K": 0.234, "electrons_part_of_heat_capacity_J_per_K_mol_atoms": 0.3, "calculated_wavevectors": [{"at": "q = (0, 0, 1) ≡ (1, 0, 0)", "percent_of_zone": 50.0, "modes_as_cm-1_and_gruneisen_parameter": [[85, 2.5], [92, 1.7], [95, 2.3], [95, 2.3], [95, 1.6], [99, 2.3], [99, 2.3], [123, 2.2], [136, 2.1], [136, 2.1], [139, 1.9], [142, 2.4], [146, 1.9], [147, 1.8], [168, 1.7], [168, 1.7], [173, 2.23], [176, 1.79], [181, 1.68], [181, 1.68], [189, 2.41], [189, 2.41], [207, 2.71], [207, 2.13], [209, 2.16], [209, 2.16], [219, 2.68], [357, 1.76], [358, 1.8], [358, 1.8], [359, 1.73], [391, 1.81], [395, 1.72], [395, 1.72], [398, 1.61], [404, 1.61], [411, 1.64], [411, 1.64], [416, 1.66]]}, {"at": "q = (1/2, 0, 1/2)", "percent_of_zone": 50.0, "modes_as_cm-1_and_gruneisen_parameter": [[108, 2.0], [108, 1.7], [112, 1.9], [113, 1.8], [116, 1.8], [121, 2.4], [125, 2.1], [129, 2.0], [135, 2.0], [139, 1.8], [144, 1.8], [146, 1.9], [152, 1.5], [154, 1.6], [166, 2.0], [172, 1.85], [172, 1.87], [177, 2.02], [178, 1.83], [184, 1.78], [190, 2.03], [195, 2.18], [197, 2.08], [211, 2.37], [218, 2.23], [224, 2.15], [225, 2.27], [346, 1.77], [349, 1.89], [351, 1.83], [352, 1.83], [388, 1.83], [390, 1.8], [391, 1.81], [393, 1.81], [441, 1.48], [441, 1.52], [442, 1.5], [444, 1.45]]}]}, "ground_state": {"method": "r²SCAN", "program": "dft", "energy_above_hull_meV_per_atom": 0, "magnetic_order": "none"}, "notes_on_the_results": {"notes": ["The wavevectors were chosen by the learned potentials PET-OMAD and PET-MAD, which give 8.2 and 9.7 × 10⁻⁶/K for the mean coefficient at 300 K, on structures that the potentials relaxed and DFT didn't. In our tests such a set typically missed a denser one's mean coefficient by 1%, and one time in ten by 4%, and an axis by three times as much.", "No mode at these wavevectors has a negative Grüneisen parameter.", "In DFT the crystal has no imaginary mode at the wavevectors that were calculated for these numbers, near the volume that zero-point motion gives it. The electrons are smeared by 0.25 eV, which can hide an instability that comes from states near the Fermi level. The crystal is stable throughout the zone in the learned potentials PET-OMAD, PET-MAD and PET-OMat, on structures that the potentials relaxed and DFT didn't.", "A separate calculation of its harmonic spectrum, by frozen waves, found no imaginary mode at its own wavevectors."]}, "run_times": {"this_property": ["The learned potential PET-OMAD, relaxation, and quasi-harmonic phonons in supercells (13-atom unit cell): 99 s on 4 vCPUs (AMD EPYC).", "The learned potential PET-MAD, relaxation, and quasi-harmonic phonons in supercells (13-atom unit cell): 2.5 min on 4 vCPUs (AMD EPYC).", "The learned potential PET-OMat, relaxation, and quasi-harmonic phonons in supercells (13-atom unit cell): 1.7 min on 4 vCPUs (AMD EPYC).", "r²SCAN single point, 22 runs (13 atoms, 324 k-points): 15 to 51 s each on 4 vCPUs, summing to 8.4 min.", "r²SCAN single point, 112 runs (26 atoms): from 17 s (80 k-points) to 1.8 min (96 k-points) on 16 vCPUs, summing to 69 min.", "Together these used 19 vCPU-hours."]}}